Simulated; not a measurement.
{"formula": "Na2In", "space_group": "C222_1", "property": "plasma frequency and Fermi velocity", "method": {"name": "r²SCAN", "program": "The DFT code and BoltzTraP2 26.3.1", "known_error": "In our tests on 28 metals, its plasma frequencies missed the measured ones by 13% in the median and were mostly too high, most of all in the magnets Fe and FeSn, at 1.7 and 2.6 times the measured."}, "notes": ["BoltzTraP2 interpolated the bands from 389 irreducible k-points. The sums over the Fermi surface are at 300 K, without spin–orbit coupling. The plasma frequency is Drude's, unscreened. All electrons are taken to have one mean free path λ, which isn't calculated. Correlations that make electrons heavier are left out."], "caution": "Some of these results are doubtful; see the notes after them.", "values": {"plasma_frequency_eV": 0.78, "rms_fermi_velocity_1e5_m_per_s": 3.47, "resistivity_times_mean_free_path_1e-16_ohm_m2": 308, "lowest_plasma_frequency_eV": 0.68, "highest_plasma_frequency_eV": 0.85, "resistivity_times_mean_free_path_along_best_axis_1e-16_ohm_m2": 268, "resistivity_times_mean_free_path_along_worst_axis_1e-16_ohm_m2": 383}, "structure": {"cell": {"a": 8.787, "b": 13.744, "c": 11.632}, "sites": [["Na", "4a", 0.0888, 0, 0], ["Na", "4b", 0, 0.5663, 0.25], ["Na", "8c", 0.0887, 0.3622, 0.4171], ["Na", "8c", 0.1989, 0.1988, 0.1688], ["Na", "8c", 0.2256, 0.1223, 0.4577], ["In", "8c", 0.0435, 0.2128, 0.8775], ["In", "8c", 0.1742, 0.0523, 0.724]], "relaxed_in": "r²SCAN", "starting_structure": "a calculated one from the Materials Project"}, "ground_state": {"method": "r²SCAN", "program": "dft", "energy_above_hull_meV_per_atom": 0, "magnetic_order": "none"}, "notes_on_the_results": {"notes": ["The plasma frequency is 0.85 eV along a, 0.81 along c and 0.68 along b, with a root mean square of 0.78. On their own k-mesh, these sums have 0.057 states per eV and atom at the Fermi level.", "The resistivity times λ is 268 × 10⁻¹⁶ Ω m² along c, 293 along a and 383 along b, with a harmonic mean of 308.", "In this method it has few carriers, whose number rests on a slight overlap of the bands, so these figures are only rough.", "The remaining notes are on the crystal's structure and ground state.", "Learned potentials relaxed some other structures of this formula and put them higher, and DFT didn't calculate them, so one may still be lower."]}, "run_times": {"this_property": ["r²SCAN single point with band energies, 7 runs (24 atoms, 60 k-points): from 20 s (bands at 32 k-points) to 2.5 min (bands at 389 k-points) on 16 vCPUs (AMD EPYC), summing to 12 min.", "BoltzTraP2, band interpolation and Boltzmann transport, 4 runs (24 atoms): from 2 s (7 bands, 32 irreducible k-points) to 3 s (8 bands, 389 irreducible k-points) on 4 vCPUs (AMD EPYC), summing to 9 s.", "Together these used 3.1 vCPU-hours."]}}